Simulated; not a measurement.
{"series": "on several surfaces: NH₃ replaces a surface OH with NH₂, releasing H₂O", "what_changes": "the surface", "about": "These values are gathered from the members' own records, and the series may have further members that aren't given here. A pair of members is compared in the methods that have both. The methods disagree on it if two put it in opposite orders, each by more than any stated margin, and it's otherwise too close to tell if one is within that margin. Signs are counted likewise. A percentage is null where the mean size is within the margin. Agreement between methods doesn't show that they're right.", "quantities": [{"quantity": "the barrier from the lowest earlier minimum on the surface to the saddle, in eV"}, {"quantity": "the largest rise on the whole way from the reactants to the products, any desorption included, in eV"}, {"quantity": "the saddle's energy from the gas, in eV"}, {"quantity": "the adsorption energy, in eV", "methods_and_checks": [{"for": ["amorphous InGaZnO₄ with 6.9 OH per nm²", "hydroxylated monoclinic HfO₂(-111), with 2.3 terminal OH and 2.3 bridging OH per nm²", "hydroxylated α-Al₂O₃(0001), with 15.3 bridging OH per nm²"], "about": "Plane-wave PAW DFT on slabs in VASP 6.6.1, with no zero-point terms. A learned potential proposed the structures, r²SCAN+rVV10 converged them, and any other method is a single point on those. This sort of step hasn't been checked against measurements. Where 17 of our saddles' energies from the gas were set against experiments, mostly for small molecules on silicon and metals, r²SCAN+rVV10 was off by 0.38 eV on average (70% of their mean size), and too low in 16. On the same structures the error was 0.30 eV (55%) in rev-vdW-DF2, 0.28 eV (51%) in RPBE. These checks, and any counts of repeated searches, are from calculations in our DFT code, another code. On our DFT code's structures for 81 cases, VASP's barriers and energies differed from that code's by a mean 0.016 eV in r²SCAN+rVV10 (1.4% of their mean size), by 0.009 eV or less in HSE06-D3(BJ) and RPBE (under 1%), and by 0.031 eV in rev-vdW-DF2 (3%). In the 38 quickest of 64 cases that were repeated whole, r²SCAN+rVV10's values differed by a median 0.013 eV (1%). But three of those searches ended with another path or site, and had values up to fourfold, or 1.5 eV, apart. RPBE has no dispersion term, so can put a state that dispersion binds, as it does a large adsorbed molecule, far too high. The methods' agreement is therefore also counted without it."}, {"for": ["α-cristobalite SiO₂(101) with 4.9 single silanols per nm²"], "about": "Plane-wave PAW DFT on slabs in VASP 6.6.1, with no zero-point terms. A learned potential proposed the structures, r²SCAN+rVV10 converged them, and any other method is a single point on those. This sort of step hasn't been checked against measurements. Where 17 of our saddles' energies from the gas were set against experiments, mostly for small molecules on silicon and metals, r²SCAN+rVV10 was off by 0.38 eV on average (70% of their mean size), and too low in 16. On the same structures the error was 0.30 eV (55%) in rev-vdW-DF2, 0.28 eV (51%) in RPBE. These checks, and any counts of repeated searches, are from calculations in our DFT code, another code. On our DFT code's structures for 81 cases, VASP's barriers and energies differed from that code's by a mean 0.016 eV in r²SCAN+rVV10 (1.4% of their mean size), by 0.009 eV or less in HSE06-D3(BJ) and RPBE (under 1%), and by 0.031 eV in rev-vdW-DF2 (3%). In the 38 quickest of 64 cases that were repeated whole, r²SCAN+rVV10's values differed by a median 0.013 eV (1%). But three of those searches ended with another path or site, and had values up to fourfold, or 1.5 eV, apart. RPBE has no dispersion term, so can put a state that dispersion binds, as it does a large adsorbed molecule, far too high. The methods' agreement is therefore also counted without it. A value “on a cluster” is a hybrid's on the slab, corrected to the named method on a cluster that is cut from it, and so isn't independent of that hybrid's."}], "members": [{"member": "amorphous InGaZnO₄ with 6.9 OH per nm²", "note": "Its own record lists a doubt. It lies at whichever site of one amorphous patch its own search chose, so a difference from another member can be that of their sites.", "r²SCAN+rVV10": -1.06, "HSE06-D3(BJ)": -0.95, "rev-vdW-DF2": -0.94, "RPBE": -0.42}, {"member": "hydroxylated monoclinic HfO₂(-111), with 2.3 terminal OH and 2.3 bridging OH per nm²", "note": "Its own record lists a doubt.", "r²SCAN+rVV10": -1.49, "HSE06-D3(BJ)": -1.45, "rev-vdW-DF2": -1.35, "RPBE": -0.79}, {"member": "hydroxylated α-Al₂O₃(0001), with 15.3 bridging OH per nm²", "note": "Its own record lists a doubt. Its largest rise ends at a product far above its lowest.", "r²SCAN+rVV10": -0.56, "HSE06-D3(BJ)": -0.56, "rev-vdW-DF2": -0.52, "RPBE": -0.08}, {"member": "α-cristobalite SiO₂(101) with 4.9 single silanols per nm²", "note": "Its own record lists a doubt.", "r²SCAN+rVV10": -0.73, "CCSD(T) on a cluster": -0.7, "HSE06-D3(BJ)": -0.71, "rev-vdW-DF2": -0.7, "RPBE": -0.43, "ωB97M-V on a cluster": -0.7}], "agreement": {"margin": 0.03, "all methods but RPBE and CCSD(T) on a cluster and ωB97M-V on a cluster": {"on_each_member's_sign": {"agree": 4, "disagree": 0}, "on_each_pair's_order": {"agree": 6, "disagree": 0}}, "all methods": {"on_each_member's_sign": {"agree": 4, "disagree": 0}, "on_each_pair's_order": {"agree": 5, "disagree": 0, "too_close_to_tell": 1}}, "HSE06-D3(BJ) against r²SCAN+rVV10": {"on_each_member's_sign": {"agree": 4, "disagree": 0}, "on_each_pair's_order": {"agree": 6, "disagree": 0}, "mean_difference": 0.0425, "mean_absolute_difference_as_percent_of_the_mean_size": 4.4, "mean_absolute_difference_in_changes_between_members_as_percent_of_their_mean_size": 11.2}, "rev-vdW-DF2 against r²SCAN+rVV10": {"on_each_member's_sign": {"agree": 4, "disagree": 0}, "on_each_pair's_order": {"agree": 6, "disagree": 0}, "mean_difference": 0.0825, "mean_absolute_difference_as_percent_of_the_mean_size": 8.6, "mean_absolute_difference_in_changes_between_members_as_percent_of_their_mean_size": 13.1}, "RPBE against r²SCAN+rVV10": {"on_each_member's_sign": {"agree": 4, "disagree": 0}, "on_each_pair's_order": {"agree": 5, "disagree": 0, "too_close_to_tell": 1}, "mean_difference": 0.53, "mean_absolute_difference_as_percent_of_the_mean_size": 55.2, "mean_absolute_difference_in_changes_between_members_as_percent_of_their_mean_size": 43.6}}}, {"quantity": "the reaction energy, in eV", "methods_and_checks": [{"for": ["amorphous InGaZnO₄ with 6.9 OH per nm²", "hydroxylated monoclinic HfO₂(-111), with 2.3 terminal OH and 2.3 bridging OH per nm²", "hydroxylated α-Al₂O₃(0001), with 15.3 bridging OH per nm²"], "about": "Plane-wave PAW DFT on slabs in VASP 6.6.1, with no zero-point terms. A learned potential proposed the structures, r²SCAN+rVV10 converged them, and any other method is a single point on those. This sort of step hasn't been checked against measurements. Where 17 of our saddles' energies from the gas were set against experiments, mostly for small molecules on silicon and metals, r²SCAN+rVV10 was off by 0.38 eV on average (70% of their mean size), and too low in 16. On the same structures the error was 0.30 eV (55%) in rev-vdW-DF2, 0.28 eV (51%) in RPBE. These checks, and any counts of repeated searches, are from calculations in our DFT code, another code. On our DFT code's structures for 81 cases, VASP's barriers and energies differed from that code's by a mean 0.016 eV in r²SCAN+rVV10 (1.4% of their mean size), by 0.009 eV or less in HSE06-D3(BJ) and RPBE (under 1%), and by 0.031 eV in rev-vdW-DF2 (3%). In the 38 quickest of 64 cases that were repeated whole, r²SCAN+rVV10's values differed by a median 0.013 eV (1%). But three of those searches ended with another path or site, and had values up to fourfold, or 1.5 eV, apart. RPBE has no dispersion term, so can put a state that dispersion binds, as it does a large adsorbed molecule, far too high. The methods' agreement is therefore also counted without it."}, {"for": ["α-cristobalite SiO₂(101) with 4.9 single silanols per nm²"], "about": "Plane-wave PAW DFT on slabs in VASP 6.6.1, with no zero-point terms. A learned potential proposed the structures, r²SCAN+rVV10 converged them, and any other method is a single point on those. This sort of step hasn't been checked against measurements. Where 17 of our saddles' energies from the gas were set against experiments, mostly for small molecules on silicon and metals, r²SCAN+rVV10 was off by 0.38 eV on average (70% of their mean size), and too low in 16. On the same structures the error was 0.30 eV (55%) in rev-vdW-DF2, 0.28 eV (51%) in RPBE. These checks, and any counts of repeated searches, are from calculations in our DFT code, another code. On our DFT code's structures for 81 cases, VASP's barriers and energies differed from that code's by a mean 0.016 eV in r²SCAN+rVV10 (1.4% of their mean size), by 0.009 eV or less in HSE06-D3(BJ) and RPBE (under 1%), and by 0.031 eV in rev-vdW-DF2 (3%). In the 38 quickest of 64 cases that were repeated whole, r²SCAN+rVV10's values differed by a median 0.013 eV (1%). But three of those searches ended with another path or site, and had values up to fourfold, or 1.5 eV, apart. RPBE has no dispersion term, so can put a state that dispersion binds, as it does a large adsorbed molecule, far too high. The methods' agreement is therefore also counted without it. A value “on a cluster” is a hybrid's on the slab, corrected to the named method on a cluster that is cut from it, and so isn't independent of that hybrid's."}], "members": [{"member": "amorphous InGaZnO₄ with 6.9 OH per nm²", "note": "Its own record lists a doubt. It lies at whichever site of one amorphous patch its own search chose, so a difference from another member can be that of their sites.", "r²SCAN+rVV10": 0.3, "HSE06-D3(BJ)": 0.25, "rev-vdW-DF2": 0.26, "RPBE": 0.27}, {"member": "hydroxylated monoclinic HfO₂(-111), with 2.3 terminal OH and 2.3 bridging OH per nm²", "note": "Its own record lists a doubt.", "r²SCAN+rVV10": 0.54, "HSE06-D3(BJ)": 0.5, "rev-vdW-DF2": 0.52, "RPBE": 0.62}, {"member": "hydroxylated α-Al₂O₃(0001), with 15.3 bridging OH per nm²", "note": "Its own record lists a doubt. Its largest rise ends at a product far above its lowest.", "r²SCAN+rVV10": 0.92, "HSE06-D3(BJ)": 0.79, "rev-vdW-DF2": 0.87, "RPBE": 0.97}, {"member": "α-cristobalite SiO₂(101) with 4.9 single silanols per nm²", "note": "Its own record lists a doubt.", "r²SCAN+rVV10": 0.41, "HSE06-D3(BJ)": 0.34, "rev-vdW-DF2": 0.35, "RPBE": 0.42}], "agreement": {"margin": 0.03, "all methods but RPBE": {"on_each_member's_sign": {"agree": 4, "disagree": 0}, "on_each_pair's_order": {"agree": 6, "disagree": 0}}, "all methods": {"on_each_member's_sign": {"agree": 4, "disagree": 0}, "on_each_pair's_order": {"agree": 6, "disagree": 0}}, "HSE06-D3(BJ) against r²SCAN+rVV10": {"on_each_member's_sign": {"agree": 4, "disagree": 0}, "on_each_pair's_order": {"agree": 6, "disagree": 0}, "mean_difference": -0.0725, "mean_absolute_difference_as_percent_of_the_mean_size": 13.4, "mean_absolute_difference_in_changes_between_members_as_percent_of_their_mean_size": 14.6}, "rev-vdW-DF2 against r²SCAN+rVV10": {"on_each_member's_sign": {"agree": 4, "disagree": 0}, "on_each_pair's_order": {"agree": 6, "disagree": 0}, "mean_difference": -0.0425, "mean_absolute_difference_as_percent_of_the_mean_size": 7.8, "mean_absolute_difference_in_changes_between_members_as_percent_of_their_mean_size": 6.5}, "RPBE against r²SCAN+rVV10": {"on_each_member's_sign": {"agree": 4, "disagree": 0}, "on_each_pair's_order": {"agree": 6, "disagree": 0}, "mean_difference": 0.0275, "mean_absolute_difference_as_percent_of_the_mean_size": 7.8, "mean_absolute_difference_in_changes_between_members_as_percent_of_their_mean_size": 18.6}}}]}